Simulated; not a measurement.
{"material": "amorphous Ti₅₆Ta₂₅Bi₁₉ oxide", "family": "optical oxide films and glasses", "design": {"base": "Ti", "second": "Ta", "second_percent": 25, "third": "Bi", "third_percent": 19, "fourth": null, "fourth_percent": 0}, "nominal_atomic_percent": {"Bi": 6.27, "O": 67.0, "Ta": 8.25, "Ti": 18.48}, "method": "One cell of this glass, which learned potentials quenched from the melt and DFT then relaxed. One cell's values scatter about the glass's. Springs kept the hot anions from pairing. So fast a quench leaves more disorder than a real glass has, and the composition may really crystallise or unmix. VASP then calculated the cells in r²SCAN+rVV10 at one k-point, without spin. A cell counts as relaxed if no force is over 0.15 eV/Å. A learned potential proposes how the ions follow a strain or a field, and directions in which it slides are pinned. That can leave one cell's modulus a fifth too high. The moduli are Voigt's averages, an upper bound. Neighbours are counted within 1.32 times the cation's usual distance to its three nearest anions, and their means are over the cations. The mean bond length averages each kind of bond's median. The formation energy is from the elements' crystals and molecules, whose runs had their own cutoff and k-meshes, with no correction. The electrons' responses are plain r²SCAN's. ε∞ and the Born charges are from our DFT code, by perturbation theory on a 3×3×3 mesh, and the ions' part of κ from its r²SCAN+rVV10 forces at one k-point. For the charges and the ions' part, our DFT code first relaxed each cell's atoms and volume again, in r²SCAN+rVV10. ε∞, the other values and any relaxed structure shown are of the cells as VASP had relaxed them. The spectrum is VASP's, of independent electrons on a 2×2×2 mesh, with the empty bands raised by HSE06's shift. Tauc's line is fitted where α is 30,000 to 200,000 per cm, and no gap is given where it ends well below the cells' lowest transitions. The index is at 633 nm, from our DFT code's ε∞, with that spectrum's dispersion.", "check_against_measurements": {"summary": "Against measurements on dense films and bulk glasses of oxides and oxynitrides, this method's mean error, and its root-mean-square error in a change, were: density 1% low and 5% (45 cases); Young's modulus 18% low and 21% (29 cases); index 1% high and 3% (34 cases); dielectric constant κ 3% low and 37% (76 cases); Tauc gap 13% low and 23% (31 cases, and 1 with no value). Over amorphous materials of all sorts, they were 1% high and 2% for 50 bond lengths, and 1% high and 13% for 53 coordination numbers. No formation energy or thermal conductivity was compared. Those cases had ε∞, the Born charges and the forces from VASP, so the index and κ with our DFT code's haven't been compared with measurements.", "properties": {"density": {"bar": "met", "least_change_taken_as_resolved": "12%"}, "Young's modulus": {"bar": "missed, with an error in a change of 21% (23% among films), against a bar of 11% and 64% for predicting no change", "least_change_taken_as_resolved": "26%"}, "refractive index": {"bar": "missed, with an error in a change of 4.1% among films, against a bar of 3.5% and 19% for predicting no change", "least_change_taken_as_resolved": "7%"}, "dielectric constant κ": {"bar": "missed, with an error in a change of 37% (45% among films), against a bar of 15% and 90% for predicting no change", "least_change_taken_as_resolved": "57%"}, "Tauc gap": {"bar": "missed, with an error in a change of 23%, against a bar of 9% and 39% for predicting no change", "least_change_taken_as_resolved": "26%"}, "mean bond length": {"bar": "missed, with an error in a change of 2.7% among films, against a bar of 2% and 22% for predicting no change", "least_change_taken_as_resolved": "4%"}, "mean coordination number": {"bar": "missed, with an error in a change of 13% (15% among films), against a bar of 10% and 69% for predicting no change", "least_change_taken_as_resolved": "17%"}}}, "atoms_in_the_cell": {"Bi": 6, "O": 65, "Ta": 8, "Ti": 18}, "density_g_per_cm3": 6.024, "youngs_modulus_gpa": 95.093, "mean_coordination": 5.531, "mean_bond_length_angstrom": 2.001, "formation_energy_ev_per_atom": -2.914, "static_dielectric_constant": 23.967, "refractive_index": 2.321, "tauc_gap_ev": 3.974, "bulk_modulus_gpa": 64.708, "shear_modulus_gpa": 37.883, "electronic_dielectric_constant": 5.089, "hse06_gap_between_levels_at_gamma_ev": 3.853, "failures": [], "structure_from_the_learned_potential": {"cubic_cell_side_angstrom": 10.861, "positions_angstrom": {"Bi": [[1.594, 4.941, 1.417], [5.585, 9.956, 10.722], [0.014, 7.805, 6.82], [5.36, 7.411, 6.893], [3.444, 4.568, 7.82], [7.44, 4.605, 7.51]], "O": [[1.612, 3.249, 9.108], [3.514, 5.342, 3.096], [9.263, 10.634, 3.774], [8.693, 1.456, 1.641], [0.358, 1.144, 2.415], [5.642, 3.356, 3.715], [10.41, 0.203, 10.499], [9.893, 2.845, 4.854], [5.028, 4.59, 0.834], [0.191, 1.762, 7.721], [2.178, 10.554, 3.284], [7.716, 6.033, 0.859], [4.44, 0.912, 4.404], [5.297, 1.169, 7.018], [6.359, 4.888, 9.662], [10.617, 3.896, 2.172], [2.547, 10.47, 6.142], [7.146, 10.016, 1.323], [4.489, 6.859, 4.955], [0.283, 9.142, 2.621], [1.149, 6.97, 2.084], [8.248, 10.378, 9.042], [3.981, 8.918, 3.227], [9.577, 8.3, 5.282], [3.017, 2.725, 2.492], [5.73, 10.173, 8.478], [5.328, 5.279, 7.194], [1.984, 7.768, 4.37], [2.494, 6.009, 6.549], [10.277, 5.91, 0.546], [6.354, 1.08, 10.128], [1.715, 6.151, 10.351], [10.63, 5.298, 8.651], [7.602, 3.416, 0.581], [8.205, 3.884, 2.948], [1.077, 5.0, 4.328], [3.494, 9.016, 8.662], [9.898, 8.346, 0.115], [10.828, 9.883, 7.731], [4.75, 9.544, 6.035], [8.172, 0.909, 6.822], [9.922, 3.247, 10.544], [9.544, 7.728, 8.529], [6.872, 2.741, 8.631], [1.357, 2.146, 0.487], [2.63, 0.703, 8.415], [6.49, 7.994, 10.097], [6.813, 6.326, 3.596], [9.267, 5.497, 5.345], [9.516, 6.058, 2.94], [4.232, 6.591, 9.783], [6.836, 3.22, 6.001], [1.07, 8.101, 9.154], [6.928, 0.972, 3.627], [9.324, 3.312, 7.513], [6.47, 8.898, 4.016], [4.135, 2.823, 9.774], [7.285, 7.066, 6.16], [5.616, 2.264, 1.432], [3.267, 0.638, 0.47], [3.784, 3.321, 6.049], [2.751, 8.607, 0.793], [0.237, 0.583, 5.493], [5.203, 7.207, 1.587], [8.65, 8.312, 2.846]], "Ta": [[8.893, 4.606, 1.299], [10.131, 7.64, 1.859], [5.973, 6.406, 0.018], [5.967, 3.053, 10.428], [2.783, 7.786, 9.983], [8.352, 6.963, 4.582], [5.263, 2.41, 5.454], [7.559, 10.109, 3.093]], "Ti": [[10.265, 1.604, 0.747], [7.212, 2.364, 2.416], [9.73, 9.639, 9.41], [10.245, 4.425, 4.059], [2.292, 1.215, 1.875], [2.19, 8.579, 2.652], [3.711, 10.202, 4.628], [10.728, 6.748, 9.746], [6.903, 0.847, 8.202], [9.63, 1.883, 6.374], [2.618, 1.842, 9.904], [10.665, 3.466, 8.85], [4.119, 10.43, 7.561], [0.143, 10.781, 3.73], [1.123, 0.295, 7.146], [4.483, 3.855, 2.432], [5.397, 7.412, 3.398], [2.616, 6.106, 4.732]]}}, "structure_relaxed_by_dft": {"cubic_cell_side_angstrom": 10.826, "positions_angstrom": {"Bi": [[1.597, 4.883, 1.603], [5.495, 9.893, 10.691], [10.806, 7.694, 6.756], [5.437, 7.458, 6.956], [3.418, 4.593, 7.861], [7.403, 4.607, 7.502]], "O": [[1.606, 3.231, 9.014], [3.723, 5.487, 3.136], [9.21, 10.624, 3.736], [8.682, 1.456, 1.614], [0.381, 1.146, 2.39], [5.653, 3.331, 3.72], [10.439, 0.222, 10.435], [9.956, 2.831, 4.812], [5.015, 4.58, 0.816], [0.118, 1.701, 7.733], [2.178, 10.537, 3.288], [7.669, 6.027, 0.852], [4.422, 0.903, 4.4], [5.26, 1.18, 7.033], [6.328, 4.853, 9.613], [10.558, 3.832, 2.133], [2.546, 10.434, 6.137], [7.05, 10.007, 1.348], [4.442, 6.898, 5.07], [0.256, 9.14, 2.61], [1.129, 6.975, 2.111], [8.223, 10.373, 9.038], [3.947, 8.848, 3.219], [9.47, 8.344, 5.225], [3.006, 2.81, 2.539], [5.729, 10.132, 8.456], [5.297, 5.306, 7.173], [1.942, 7.766, 4.404], [2.329, 5.922, 6.512], [10.215, 5.892, 0.544], [6.265, 1.057, 10.124], [1.686, 6.156, 10.427], [10.593, 5.269, 8.59], [7.554, 3.414, 0.594], [8.2, 3.859, 2.973], [1.177, 4.969, 4.036], [3.522, 9.021, 8.689], [9.992, 8.352, 0.079], [10.808, 9.801, 7.712], [4.744, 9.516, 6.041], [8.133, 0.888, 6.783], [9.878, 3.22, 10.467], [9.526, 7.715, 8.525], [6.919, 2.709, 8.647], [1.391, 2.23, 0.515], [2.598, 0.701, 8.406], [6.475, 7.967, 9.998], [6.756, 6.282, 3.568], [9.385, 5.555, 5.318], [9.471, 6.029, 2.908], [4.2, 6.533, 9.682], [6.816, 3.204, 5.998], [1.173, 7.901, 8.895], [6.911, 0.953, 3.64], [9.308, 3.327, 7.418], [6.415, 8.784, 4.026], [4.11, 2.842, 9.699], [7.309, 6.956, 6.14], [5.575, 2.264, 1.464], [3.259, 0.669, 0.49], [3.771, 3.332, 6.051], [2.662, 8.624, 0.777], [0.214, 0.556, 5.5], [5.161, 7.218, 1.514], [8.589, 8.273, 2.789]], "Ta": [[8.848, 4.595, 1.301], [10.104, 7.613, 1.82], [5.955, 6.388, 10.812], [5.94, 3.02, 10.4], [2.766, 7.736, 9.95], [8.331, 6.962, 4.532], [5.234, 2.404, 5.454], [7.489, 10.011, 3.112]], "Ti": [[10.25, 1.609, 0.736], [7.195, 2.326, 2.432], [9.711, 9.613, 9.356], [10.229, 4.403, 4.024], [2.307, 1.258, 1.902], [2.154, 8.573, 2.633], [3.704, 10.145, 4.62], [10.733, 6.686, 9.7], [6.889, 0.83, 8.2], [9.582, 1.857, 6.337], [2.598, 1.862, 9.876], [10.617, 3.427, 8.786], [4.102, 10.429, 7.545], [0.115, 10.755, 3.719], [1.109, 0.269, 7.138], [4.521, 3.879, 2.443], [5.266, 7.24, 3.375], [2.642, 6.139, 4.755]]}}, "run_times": ["melt and quench on the learned potential PET-MAD-S 1.6, 6 runs (97 atoms): 3,756 to 8,791 s each on 4 vCPUs (AMD EPYC, Intel Xeon).", "r²SCAN response to a field in our DFT code, 6 runs (97 atoms): 36 to 44 s each on one H100.", "r²SCAN+rVV10 relaxation in our DFT code, 3 runs (97 atoms): 71 to 231 s each on 8 vCPUs (AMD EPYC, Intel Xeon).", "r²SCAN+rVV10 force constants in our DFT code, along moves proposed by the learned potential PET-MAD-S 1.6, 3 runs (97 atoms): 172 to 436 s each on 8 vCPUs (AMD EPYC, Intel Xeon)."]}